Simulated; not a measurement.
{"layers_of": "MoCp", "formula": "MoC5H5", "series": "Only the coverage changes.", "abbreviations": {"Cp": "cyclopentadienyl, C5H5"}, "face": "Mo₅Si₃(110)", "about": "Part of a network of reactions for the thermal atomic layer deposition of Mo5Si3 on itself. The slab was cut from the crystal at rev-vdW-DF2's lattice (a = 9.661, c = 4.905 Å), and is 6.8 Å thick, with its lowest 39% of atoms held and Si outermost. In rev-vdW-DF2 it had the lowest surface energy of 18 endings of 3 low-index faces that aren't polar, each in its smallest cell, at chemical potentials midway between those of the film's equilibria with its two neighbouring solids. In rev-vdW-DF2's tests of this slab with Cl, CO and an adatom, a finer k-mesh than the energies' moved an energy of adsorption by up to 0.01 eV (0.7%), a wider cell (where the site was the same) by 0.010 eV (0.5%), and more held layers by 0.11 eV (5.8%), where the percentages are of those energies' mean size.", "method": "Plane-wave PAW DFT in our DFT code. rev-vdW-DF2 made the structures and vibrations, from starts that learned potentials proposed, and r²SCAN+rVV10, optB88-vdW and RPBE are single points on those structures. optB88-vdW is close kin to rev-vdW-DF2, so their agreement shows little. RPBE has no dispersion, so it binds large fragments too weakly, to the slab and to each other. A star marks what is adsorbed. Energies are electronic, with no zero-point energy unless they say so. PET-MAD ran with D3 dispersion. The slab is Mo50Si40, with its lowest 35 atoms held, in a cell of 1.68 nm² by 27.5 Å, with a dipole correction. Its k-mesh is 2×2 shifted for structures and 3×3 shifted for energies, which are extrapolated from a Gaussian smearing of 0.2 eV. Each energy had a search for lower electronic states. rev-vdW-DF2's also tested for a magnet, and the other methods have spin only where it found one. Each layer is the lowest that was found with every copy whole and touching the slab, and with no atom of the slab over about 1.8 Å from its site. It has to repeat with the cell, so an order that doesn't fit is missed. Copies may not come within bonding distance, of about 1.25 single bonds, except by metal, Si or B atoms, or as bare P. Nothing here tests a layer against breaking up, or against a compound of the film. The cell holds only a few copies, and some counts can't pack evenly in it. So where the binding jumps, and by how much, depends on the cell as well as on the ligand. ", "known_errors": ["Against 9 binding energies of H, O and small molecules on Ru, Rh and Ir, derived from measurements, the mean absolute error was 0.33 eV (29% of the mean size) in rev-vdW-DF2, 0.49 (43%) in r²SCAN+rVV10, 0.33 (29%) in optB88-vdW and 0.29 (25%) in RPBE. In rev-vdW-DF2, all of them were too strong. RPBE's error is mostly that of NH₃ and two alkanes, which it binds too weakly or not at all. In rev-vdW-DF2, 7 differences between them of over 0.2 eV (0.61 on average) were 25% off, and 100% had the right sign. So rev-vdW-DF2 missed our pass mark (0.2 eV and 25%, with differences under 50% off and 85% right in sign). Trends between faces are barely tested. No measured case had a halogen, a precursor or a large ligand, or was on Mo or a compound.", "Against the 7 densest layers seen in vacuum on Ru and Rh, the mean absolute error was 0.10 of a layer (17% of the mean size) in rev-vdW-DF2, 0.14 (23%) in r²SCAN+rVV10, 0.10 (17%) in optB88-vdW and 0.08 (14%) in RPBE. Ours end where one more molecule binds by under 30 kT, partly at assumed temperatures, and Cl's and Br's were 56% and 31% too dense in rev-vdW-DF2, though slow sticking may limit the measured ones. Against 2 measured falls of binding with coverage on Ru, the mean absolute error was 0.18 eV (41% of the mean size) in rev-vdW-DF2, 0.15 (34%) in r²SCAN+rVV10, 0.18 (40%) in optB88-vdW and 0.07 (16%) in RPBE. So rev-vdW-DF2 met our pass mark (20% in the layers, and 0.2 eV and 50% in the falls). No measured case was of a large ligand, or on Mo or a compound.", "For 42 random fragments and faces, a search twice as long from another seed differed by 0.010 eV a copy on average over 216 counts (4% of their mean change with coverage), and 0.24 at worst, where no atom of the slab had moved by over 0.8 Å. Where one had, it was 0.037 eV a copy on average over 69 counts (11% of their mean change with coverage), and 0.23 at worst.", "In 54 random cases with no spin in the narrower cells, VASP's r²SCAN+rVV10 gave the changes in a copy's mean energy with coverage within 0.011 eV of this program's on average (2.4% of their mean size), and 0.05 eV at worst."], "search": "At each count the learned potential PET-MAD began 48 to 96 relaxations, of ordered and random arrangements and of changes to the lowest. Another learned potential also ranked the lowest, with short anneals. DFT relaxed up to 4 of each count, and a lower one may exist.", "reaction": "Mo(solid) + 5 CH4(g) → Mo(Cp)* + 7.5 H2(g)", "how_to_read": "A further copy's energy is the mean for those added since the row before. Structures have z from the clean slab's highest atom, and leave out H. Distances between copies leave out H.", "clean_face_in_rev-vdW-DF2": {"sides_Å": [[14.04, 0.0], [-6.65, 11.94]], "repeats_of_its_smallest_cell": 5, "work_function_eV": 4.94, "highest_atoms_Å": "Mo 1.46 7.45 -2.03; Mo 6.93 2.67 -2.03; Mo -2.82 5.06 -2.03; Mo 2.65 0.29 -2.03; Mo 5.75 9.84 -2.03; Mo 3.78 3.29 -2.03; Mo 2.60 10.46 -2.03; Mo -0.50 0.91 -2.03; Mo -1.69 8.07 -2.03; Mo 8.06 5.68 -2.03; Si 2.62 5.37 -0.92; Si 8.09 0.60 -0.92; Si -1.66 2.98 -0.92; Si -2.84 10.14 -0.92; Si 6.91 7.76 -0.92; Mo 5.42 5.38 -1.03; Mo 10.89 0.60 -1.03; Mo 1.14 2.99 -1.03; Mo -0.04 10.15 -1.03; Mo -4.33 7.76 -1.03; Mo 4.10 7.75 -1.03; Mo 9.57 2.98 -1.03; Mo -0.18 5.37 -1.03; Mo 5.29 0.59 -1.03; Mo -5.65 10.14 -1.03; Si 2.03 8.95 0.00; Si 7.50 4.18 0.00; Si -2.25 6.56 0.00; Si 3.21 1.79 0.00; Si 6.32 11.34 0.00; Si -0.11 7.76 0.00; Si 5.36 2.98 0.00; Si 9.64 5.37 0.00; Si 1.07 0.60 0.00; Si 4.17 10.15 0.00"}, "layers": [{"copies": 1, "per_nm²": 0.6, "each_further_copy_eV": {"rev-vdW-DF2": 4.18, "r²SCAN+rVV10": 4.75, "optB88-vdW": 4.18, "RPBE": 5.39, "range": "1.21 eV, 26% of their mean size (0.57 eV without RPBE)", "signs": "agree"}, "in_rev-vdW-DF2": {"copies_by_their_bonds": {"Mo to 3 Mo and 3 Si": 1}, "bonds_to_the_slab_Å": {"Mo–Mo": "2.93 to 3.10", "Mo–Si": "2.42 to 2.45"}, "mean_bader_charge_e": 0.26, "work_function_eV": 4.56, "largest_move_of_a_slab_atom_Å": 0.13, "structure_Å": "Mo 1.87 6.71 0.83; C 1.25 5.42 2.66; C 2.64 5.22 2.42; C 3.32 6.46 2.64; C 2.34 7.43 3.00; C 1.06 6.79 3.02"}}, {"copies": 2, "per_nm²": 1.2, "each_further_copy_eV": {"rev-vdW-DF2": 4.17, "r²SCAN+rVV10": 4.74, "optB88-vdW": 4.16, "RPBE": 5.43, "range": "1.27 eV, 27% of their mean size (0.58 eV without RPBE)", "signs": "agree"}, "mean_of_all_copies_eV": {"rev-vdW-DF2": 4.18, "r²SCAN+rVV10": 4.74, "optB88-vdW": 4.17, "RPBE": 5.41}, "in_rev-vdW-DF2": {"copies_by_their_bonds": {"Mo to 3 Mo and 3 Si": 2}, "bonds_to_the_slab_Å": {"Mo–Mo": "2.94 to 3.10", "Mo–Si": "2.42 to 2.45"}, "to_the_nearest_other_copy_Å": "5.07", "mean_bader_charge_e": 0.23, "work_function_eV": 4.31, "largest_move_of_a_slab_atom_Å": 0.13, "structure_Å": "Mo 1.88 6.70 0.83; C 2.74 5.25 2.41; C 3.31 6.54 2.66; C 2.25 7.42 3.02; C 1.03 6.68 3.01; C 1.33 5.34 2.63; Mo -3.59 11.48 0.83; C -2.74 10.01 2.41; C -4.15 10.13 2.64; C -4.42 11.48 3.01; C -3.18 12.19 3.02; C -2.15 11.29 2.65"}}, {"copies": 3, "per_nm²": 1.8, "each_further_copy_eV": {"rev-vdW-DF2": 4.37, "r²SCAN+rVV10": 4.93, "optB88-vdW": 4.35, "RPBE": 5.77, "range": "1.42 eV, 29% of their mean size (0.58 eV without RPBE)", "signs": "agree"}, "mean_of_all_copies_eV": {"rev-vdW-DF2": 4.24, "r²SCAN+rVV10": 4.81, "optB88-vdW": 4.23, "RPBE": 5.53}, "in_rev-vdW-DF2": {"copies_by_their_bonds": {"Mo to 3 Mo and 3 Si": 3}, "bonds_to_the_slab_Å": {"Mo–Mo": "2.95 to 3.18", "Mo–Si": "2.42 to 2.49"}, "to_the_nearest_other_copy_Å": "3.58 to 5.19", "mean_bader_charge_e": 0.21, "work_function_eV": 4.15, "largest_move_of_a_slab_atom_Å": 0.14, "structure_Å": "Mo 6.26 9.14 0.85; C 7.89 9.13 2.52; C 6.85 10.02 2.93; C 5.65 9.26 3.10; C 5.95 7.90 2.79; C 7.33 7.82 2.43; Mo 1.79 6.62 0.85; C 1.92 4.87 2.40; C 3.02 5.74 2.64; C 2.50 7.01 3.03; C 1.07 6.91 3.05; C 0.72 5.59 2.64; Mo 7.35 1.92 0.84; C 8.18 0.44 2.41; C 6.78 0.57 2.64; C 6.52 1.93 3.02; C 7.77 2.63 3.02; C 8.79 1.71 2.65"}}, {"copies": 4, "per_nm²": 2.4, "each_further_copy_eV": {"rev-vdW-DF2": 4.34, "r²SCAN+rVV10": 4.91, "optB88-vdW": 4.28, "RPBE": 5.98, "range": "1.70 eV, 35% of their mean size (0.63 eV without RPBE)", "signs": "agree"}, "mean_of_all_copies_eV": {"rev-vdW-DF2": 4.26, "r²SCAN+rVV10": 4.83, "optB88-vdW": 4.24, "RPBE": 5.64}, "in_rev-vdW-DF2": {"copies_by_their_bonds": {"Mo to 3 Mo and 3 Si": 4}, "bonds_to_the_slab_Å": {"Mo–Mo": "2.94 to 3.23", "Mo–Si": "2.43 to 2.47"}, "to_the_nearest_other_copy_Å": "3.46 to 3.53", "mean_bader_charge_e": 0.18, "work_function_eV": 4.06, "largest_move_of_a_slab_atom_Å": 0.3, "structure_Å": "Mo 7.47 6.38 0.86; C 8.03 7.30 2.93; C 6.80 7.89 2.50; C 5.81 6.86 2.45; C 6.43 5.64 2.82; C 7.80 5.91 3.13; Mo -2.21 4.36 0.87; C -0.50 3.97 2.43; C -1.43 2.88 2.49; C -2.69 3.40 2.93; C -2.53 4.80 3.15; C -1.19 5.15 2.82; Mo -3.62 11.47 0.84; C -4.23 11.87 3.05; C -4.56 10.52 2.74; C -3.35 9.83 2.46; C -2.27 10.75 2.60; C -2.81 12.02 2.96; Mo 2.23 11.22 0.84; C 0.94 12.05 2.61; C 2.08 12.90 2.46; C 3.24 12.12 2.73; C 2.83 10.80 3.06; C 1.40 10.75 2.97"}}, {"copies": 5, "per_nm²": 3.0, "each_further_copy_eV": {"rev-vdW-DF2": 5.01, "r²SCAN+rVV10": 5.48, "optB88-vdW": 5.0, "RPBE": 7.07, "range": "2.07 eV, 37% of their mean size (0.48 eV without RPBE)", "signs": "agree"}, "mean_of_all_copies_eV": {"rev-vdW-DF2": 4.41, "r²SCAN+rVV10": 4.96, "optB88-vdW": 4.39, "RPBE": 5.93}, "in_rev-vdW-DF2": {"copies_by_their_bonds": {"Mo to 3 Mo and 3 Si": 5}, "bonds_to_the_slab_Å": {"Mo–Mo": "2.95 to 3.18", "Mo–Si": "2.41 to 2.51"}, "to_the_nearest_other_copy_Å": "3.11 to 3.25", "mean_bader_charge_e": 0.15, "work_function_eV": 3.98, "largest_move_of_a_slab_atom_Å": 0.21, "structure_Å": "Mo 11.67 4.25 0.87; C 12.24 2.49 2.30; C 12.75 3.67 2.91; C 11.66 4.52 3.23; C 10.46 3.87 2.81; C 10.82 2.61 2.25; Mo 2.14 11.21 0.88; C 0.57 11.80 2.49; C 1.69 12.67 2.65; C 2.81 11.87 3.03; C 2.38 10.51 3.10; C 0.99 10.47 2.75; Mo -3.65 11.53 0.89; C -4.16 12.33 3.04; C -4.78 11.05 2.89; C -3.74 10.08 2.73; C -2.49 10.77 2.77; C -2.75 12.16 2.96; Mo 7.52 6.42 0.85; C 6.26 6.32 2.81; C 7.56 5.85 3.14; C 8.48 6.91 2.93; C 7.74 8.05 2.49; C 6.36 7.68 2.42; Mo 1.82 6.57 0.84; C 1.71 7.07 3.14; C 0.87 5.96 2.87; C 1.69 4.88 2.43; C 3.04 5.33 2.39; C 3.05 6.70 2.82"}}, {"copies": 6, "per_nm²": 3.6, "each_further_copy_eV": {"rev-vdW-DF2": 6.41, "r²SCAN+rVV10": 7.02, "optB88-vdW": 6.42, "RPBE": 8.66, "range": "2.25 eV, 32% of their mean size (0.61 eV without RPBE)", "signs": "agree"}, "mean_of_all_copies_eV": {"rev-vdW-DF2": 4.75, "r²SCAN+rVV10": 5.3, "optB88-vdW": 4.73, "RPBE": 6.38}, "in_rev-vdW-DF2": {"copies_by_their_bonds": {"Mo to 3 Mo and 3 Si": 5, "Mo to 1 Mo and 2 Si": 1}, "bonds_to_the_slab_Å": {"Mo–Mo": "2.96 to 3.26", "Mo–Si": "2.41 to 2.62"}, "to_the_nearest_other_copy_Å": "2.29 to 3.23", "contacts_of_bonding_length_between_copies": {"C–Mo": 1, "H–Mo": 1, "Mo–Mo": 1}, "mean_bader_charge_e": 0.13, "work_function_eV": 3.69, "largest_move_of_a_slab_atom_Å": 0.25, "structure_Å": "Mo 7.52 6.49 1.06; C 6.73 7.22 3.15; C 8.03 6.67 3.36; C 8.97 7.42 2.62; C 8.27 8.47 1.98; C 6.88 8.34 2.28; Mo 1.97 6.63 0.87; C 2.37 7.06 3.18; C 1.74 5.79 3.09; C 2.58 4.93 2.33; C 3.78 5.66 1.99; C 3.60 7.01 2.47; Mo 2.34 11.24 0.90; C 1.21 11.72 2.88; C 2.24 12.68 2.69; C 3.49 12.00 2.76; C 3.22 10.62 2.99; C 1.81 10.45 3.03; Mo -3.49 11.49 0.86; C -3.60 12.00 3.15; C -4.18 10.72 2.96; C -3.16 9.84 2.48; C -1.95 10.57 2.39; C -2.22 11.91 2.78; Mo 11.72 4.33 0.86; C 13.33 3.92 2.47; C 12.58 5.06 2.89; C 11.24 4.63 3.14; C 11.16 3.24 2.86; C 12.45 2.79 2.45; Mo 5.80 4.58 1.90; C 4.95 2.96 3.32; C 6.31 2.66 2.98; C 7.14 3.63 3.62; C 6.29 4.50 4.36; C 4.96 4.10 4.15"}}, {"copies": 9, "per_nm²": 5.4, "each_further_copy_eV": {"rev-vdW-DF2": 7.8, "r²SCAN+rVV10": 8.51, "optB88-vdW": 7.71, "RPBE": 9.76, "range": "2.05 eV, 24% of their mean size (0.80 eV without RPBE)", "signs": "agree"}, "mean_of_all_copies_eV": {"rev-vdW-DF2": 5.77, "r²SCAN+rVV10": 6.37, "optB88-vdW": 5.73, "RPBE": 7.51}, "in_rev-vdW-DF2": {"copies_by_their_bonds": {"Mo to 3 Mo and 3 Si": 4, "Mo to 1 Mo and 2 Si": 3, "Mo to 2 Si": 1, "C to 1 Mo; H to 1 Mo; Mo to 3 Mo and 3 Si": 1}, "bonds_to_the_slab_Å": {"C–Mo": "2.55", "H–Mo": "2.09", "Mo–Mo": "2.69 to 3.38", "Mo–Si": "2.41 to 2.77"}, "to_the_nearest_other_copy_Å": "2.18 to 2.75", "contacts_of_bonding_length_between_copies": {"C–Mo": 5, "Mo–Mo": 5, "H–Mo": 1}, "mean_bader_charge_e": 0.08, "work_function_eV": 4.02, "largest_move_of_a_slab_atom_Å": 0.32, "structure_Å": "Mo 2.04 6.65 1.02; C 1.36 4.68 1.97; C 2.73 4.88 2.27; C 2.83 6.03 3.11; C 1.51 6.54 3.30; C 0.61 5.72 2.59; Mo 7.24 1.87 0.94; C 8.19 0.31 2.24; C 9.09 1.40 2.14; C 8.49 2.55 2.74; C 7.23 2.14 3.29; C 7.06 0.75 2.99; Mo -6.72 12.25 2.64; C -6.07 10.34 3.98; C -5.16 10.65 2.92; C -4.59 11.94 3.22; C -5.19 12.41 4.41; C -6.10 11.43 4.87; Mo 12.67 1.65 0.85; C 11.58 2.79 2.42; C 12.85 3.40 2.30; C 13.76 2.68 3.17; C 12.99 1.74 3.96; C 11.71 1.66 3.30; Mo 7.69 6.51 0.89; C 5.75 7.37 1.96; C 6.95 8.11 2.24; C 7.85 7.26 2.98; C 7.21 5.98 3.11; C 5.97 6.03 2.42; Mo -2.10 8.74 1.01; C -2.06 10.74 2.04; C -0.74 10.38 1.56; C -0.29 9.29 2.37; C -1.31 8.95 3.29; C -2.40 9.83 3.09; Mo 3.77 8.57 1.97; C 3.66 10.52 3.23; C 4.89 9.90 3.50; C 4.65 8.71 4.24; C 3.26 8.63 4.47; C 2.63 9.72 3.82; Mo 10.18 6.88 1.84; C 11.02 6.38 4.01; C 10.54 7.35 4.98; C 9.56 6.75 5.76; C 9.41 5.40 5.34; C 10.31 5.16 4.29; Mo 4.92 1.59 1.79; C 4.58 3.53 4.63; C 4.05 2.37 3.94; C 4.46 1.23 4.73; C 5.26 1.68 5.78; C 5.32 3.11 5.73"}}, {"copies": 10, "per_nm²": 6.0, "each_further_copy_eV": {"rev-vdW-DF2": 13.48, "r²SCAN+rVV10": 14.03, "optB88-vdW": 13.24, "RPBE": 15.17, "range": "1.93 eV, 14% of their mean size (0.79 eV without RPBE)", "signs": "agree"}, "mean_of_all_copies_eV": {"rev-vdW-DF2": 6.54, "r²SCAN+rVV10": 7.14, "optB88-vdW": 6.48, "RPBE": 8.27}, "in_rev-vdW-DF2": {"copies_by_their_bonds": {"Mo to 2 Si": 5, "Mo to 3 Mo and 3 Si": 3, "C to 1 Mo; H to 1 Mo; Mo to 3 Mo and 3 Si": 1, "Mo to 2 Mo and 3 Si": 1}, "bonds_to_the_slab_Å": {"C–Mo": "2.45", "H–Mo": "2.12", "Mo–Mo": "2.89 to 3.37", "Mo–Si": "2.36 to 2.77"}, "to_the_nearest_other_copy_Å": "2.37 to 2.54", "contacts_of_bonding_length_between_copies": {"Mo–Mo": 5, "H–Mo": 1, "C–Mo": 8}, "mean_bader_charge_e": 0.08, "work_function_eV": 4.19, "moment_of_the_cell_μB": 0.39, "largest_move_of_a_slab_atom_Å": 0.35, "structure_Å": "Mo -3.51 11.61 1.00; C -1.51 10.76 1.82; C -1.78 12.03 2.40; C -2.98 11.90 3.18; C -3.40 10.54 3.09; C -2.54 9.85 2.19; Mo 6.27 9.19 1.00; C 8.25 8.50 2.07; C 7.86 9.79 2.52; C 6.60 9.67 3.18; C 6.24 8.28 3.15; C 7.23 7.57 2.43; Mo 1.92 6.70 0.81; C 3.62 5.37 1.48; C 3.94 6.77 1.49; C 3.18 7.37 2.62; C 2.33 6.33 3.16; C 2.55 5.14 2.35; Mo -2.10 4.41 1.20; C -0.19 3.28 2.11; C -0.36 4.58 2.70; C -1.55 4.56 3.48; C -2.14 3.28 3.32; C -1.34 2.51 2.43; Mo 7.71 1.82 0.93; C 9.34 0.43 1.83; C 9.64 1.80 2.04; C 8.69 2.33 2.99; C 7.72 1.28 3.25; C 8.09 0.14 2.44; Mo 1.80 1.50 2.10; C 0.72 0.93 4.25; C 1.23 -0.02 5.17; C 2.20 0.59 5.97; C 2.32 1.93 5.57; C 1.41 2.18 4.51; Mo 4.80 11.04 2.04; C 3.79 10.61 4.18; C 4.30 9.75 5.20; C 5.17 10.49 6.01; C 5.22 11.82 5.51; C 4.36 11.91 4.40; Mo 0.95 8.19 2.63; C -0.91 8.30 4.08; C 0.05 7.43 4.65; C 1.19 8.21 5.02; C 0.91 9.56 4.73; C -0.38 9.62 4.16; Mo 10.50 6.06 2.10; C 9.55 5.75 4.19; C 9.93 4.92 5.29; C 10.64 5.70 6.21; C 10.70 7.02 5.72; C 10.01 7.08 4.49; Mo 6.53 3.39 2.53; C 4.61 3.70 3.85; C 5.46 2.84 4.56; C 6.64 3.56 4.90; C 6.51 4.89 4.41; C 5.25 4.98 3.76"}}], "denser_layers": "The search stopped once further copies bound over 3.5 eV more weakly than a lone one on PET-MAD. Beyond 6 in the cell further copies bind over 3.5 eV more weakly than a lone one in rev-vdW-DF2, so those rows are forced packings. A real layer may saturate well before that.", "lower_structures": ["In rev-vdW-DF2, with 9 in the cell, a start in which a copy broke up ended 1.67 eV a cell lower, so that layer is at best metastable."], "whether_the_methods_agree_on_further_copies": {"margin_eV": 0.05, "on_each_member's_sign": {"agree": 8, "disagree": 0}, "on_each_pair's_order": {"agree": 26, "disagree": 1, "too_close_to_tell": 1}}, "notes_on_the_results": {"doubts": ["The layer of 8 has no energy. In DFT a copy broke up."]}, "run_times": ["a search for a fragment's layers with the learned potential PET-MAD (200 atoms): 8,800 s on 16 vCPUs (Intel Xeon).", "anneals by molecular dynamics, and relaxations with a learned potential, and not DFT, 9 runs (101 to 200 atoms): 111 to 148 s each on one shared H100.", "relaxations with a learned potential, and not DFT, 9 runs (101 to 200 atoms): 2 to 3 s each on one shared H100.", "rev-vdW-DF2 relaxation of a slab in our DFT code, 37 runs (90 to 200 atoms): 49 to 5,328 s each on 16 vCPUs (AMD EPYC, Intel Xeon).", "rev-vdW-DF2 single point on a slab in our DFT code, with a search for lower electronic states, 8 runs (90 to 156 atoms): 149 to 1,912 s each on 16 vCPUs (AMD EPYC, Intel Xeon).", "r²SCAN+rVV10 single point on a slab in our DFT code, with a search for lower electronic states, 8 runs (90 to 189 atoms): 187 to 968 s each on 16 vCPUs (AMD EPYC, Intel Xeon).", "optB88-vdW single point on a slab in our DFT code, with a search for lower electronic states, 8 runs (90 to 189 atoms): 105 to 346 s each on 16 vCPUs (Intel Xeon).", "RPBE single point on a slab in our DFT code, with a search for lower electronic states, 8 runs (90 to 189 atoms): 63 to 182 s each on 16 vCPUs (AMD EPYC, Intel Xeon).", "a run of our DFT code that needed more memory (189 atoms): 912 s on 16 vCPUs (AMD EPYC).", "rev-vdW-DF2 single point on a slab in our DFT code, with a search for lower electronic states, 2 runs (189 to 200 atoms): 686 to 1,132 s each on 32 vCPUs (Intel Xeon).", "r²SCAN+rVV10 single point on a slab in our DFT code, with a search for lower electronic states (200 atoms): 2,834 s on 32 vCPUs (Intel Xeon).", "optB88-vdW single point on a slab in our DFT code, with a search for lower electronic states (200 atoms): 1,271 s on 32 vCPUs (Intel Xeon).", "RPBE single point on a slab in our DFT code, with a search for lower electronic states (200 atoms): 1,180 s on 32 vCPUs (AMD EPYC)."]}